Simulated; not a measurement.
{"formula": "NiSnSbO6", "space_group": "C2/c", "property": "magnetic ordering temperature, exchange couplings and magnons", "method": {"name": "r²SCAN+U (U = 2.4 eV on Ni) fit to collinear orders' energies, with a classical Monte Carlo", "program": "The DFT code and UppASD 6.0.2", "known_error": "On oxides and fluorides with a U it was mostly too low, and came within a quarter of the measured ordering temperature for 7 of 9 in our first test but only 1 of 11 in a second, where it gave 0.1 to 2 times the measured one, and it was far too high for a ferromagnetic iodide."}, "notes": ["These values belong to the calculated collinear order, which may well not be the real one, and another order would have others.", "The couplings are from the energies of collinear orders, with the relaxed crystal held. 19 runs were made, in cells of up to 72 atoms. The k-meshes have 24 to 54 points.", "The Curie–Weiss temperature is much rougher than an ordering temperature, and can have the wrong sign where couplings compete.", "With the same couplings, quantum spins S would have mean-field and Curie–Weiss temperatures (S + 1)/S times as large as these classical ones.", "With a U the couplings and magnons may still be too strong. Classical spins order too low, which can hide that in the temperature.", "The values leave out spin–orbit coupling.", "The remaining notes are on the crystal's structure and ground state.", "In our tests on oxides, the gap in r²SCAN with a U missed measured ones by 0.5 eV on average, and was about as often too wide as too narrow.", "r²SCAN+U can choose the wrong magnetic order, or give one to a crystal that really has none."], "caution": "Some of these results are doubtful; see the notes after them.", "values": {"neel_temperature_K": null}, "structure": {"cell": {"a": 5.377, "b": 9.015, "c": 8.562, "beta": 94.18}, "sites": [["Ni", "4a", 0, 0, 0], ["Sn", "4e", 0, 0.3281, 0.25], ["Sb", "4e", 0, 0.6733, 0.25], ["O", "8f", 0.1322, 0.4945, 0.6176], ["O", "8f", 0.1582, 0.1702, 0.63], ["O", "8f", 0.1736, 0.1641, 0.1313]], "relaxed_in": "r²SCAN+U (U = 2.4 eV on Ni)", "starting_structure": "a calculated one from the Alexandria database"}, "ground_state": {"method": "r²SCAN+U", "program": "dft", "energy_above_hull_meV_per_atom": 207, "magnetic_order": "antiferromagnetic", "kind_of_order_is_decided_in_this_method": false}, "notes_on_the_results": {"notes": ["The fit is too poor for any of the figures below to be given as a value. Such a misfit comes from couplings of more than two spins, from orbitals that are filled differently in different orders, or from longer couplings than could be fitted.", "They are fitted to E = −Σ J e·e over pairs of unit vectors, so a positive J favours parallel spins. There are 7 couplings, out to 6.9 Å, which take in those of longer bonds. Of the couplings, 6 are too small to tell from none, and taken as none. The fit misses the energies by 62 meV per spin, where those energies span 320 meV per spin. The spins are Ni 3.0 μB, by the orders' net moments.", "The chief couplings in meV, each with the first atom's number of such neighbours: Ni–Ni +44.7 (2 at 5.38 Å).", "All of one atom's couplings add up to: Ni +89.4 meV.", "In the model this order is stable against every small turn, so no spiral, canting or other order lies lower.", "In a classical Monte Carlo (UppASD) it orders at 6.2 K, against 346 K in mean field. Its couplings of over a twentieth of the strongest join the spins only into chains. The Monte Carlo's figure then rests on what little holds the order together, and on the shape of the sample that was simulated, so it isn't given as a value. Whether and where the real crystal orders would also depend on quantum fluctuations and on the anisotropy, which is left out. The Curie–Weiss temperature is +346 K for these classical spins.", "Magnons, by UppASD's linear spin-wave theory without anisotropy: their band is 119 meV wide, and a softer mode lies below the long waves, so no speed is given for them.", "The remaining notes are on the crystal's structure and ground state.", "The crystal's relaxation began in space group P-31c with 18 atoms in the primitive cell, and didn't keep that symmetry.", "Against the structure on which the magnetic orders were first compared, the lowest one's relaxation strains the crystal by up to 4.7% and shifts atoms by up to 0.16 Å."]}, "run_times": {"this_property": ["r²SCAN+U single point, 19 runs (spin-polarised): from 16 s (36 atoms, 54 k-points) to 1.7 min (72 atoms, 24 k-points) on 16 vCPUs (AMD EPYC), summing to 12 min.", "UppASD, classical Heisenberg Monte Carlo temperature scan with the model's ground state and spin waves (4 spins and 4 couplings per cell, supercells of some thousands of spins): 24 s on 16 vCPUs (AMD EPYC).", "Together these used 3.4 vCPU-hours."]}}